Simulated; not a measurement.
{"formula": "NiGeF6", "space_group": "P-31c", "property": "electric field gradients and quadrupole couplings", "method": {"name": "r²SCAN+U (U = 2.4 eV on Ni)", "program": "our DFT code", "known_error": "In our tests on 74 crystals, none a known magnet or with a U, 83 quadrupole couplings lay typically 10% from the measured ones, but small ones can be far off, and in four salts with nearly degenerate d orbitals Fe's Mössbauer splittings were mostly 1.6 to 3 times too large."}, "notes": ["The gradients are for atoms at rest. Vzz is the tensor's principal value of largest size. A coupling is the size of eQVzz/h, for the isotope's tabulated quadrupole moment Q (Stone, IAEA, INDC(NDS)-0833, 2021).", "The gradient at Ni is less sure than the known error says. In our repeats of gradients over 0.3 × 10²¹ V/m² that passed our other checks, our DFT code's and VASP's sizes differed by over a quarter at 17 of 48 sites of Ni and 12 of 44 of Ir, against 4% of all others.", "The gradients are those of the magnetic state, whose order, uneven filling of the orbitals or slight distortion can give a site a gradient or an asymmetry that the structure's symmetry forbids. Where it makes a site's atoms differ, the largest is given. An NQR line leaves out the hyperfine field of that order, which would split it.", "The remaining notes are on the crystal's structure and ground state.", "In our tests on five chlorides and bromides, the gap in r²SCAN with a U was up to 1.5 eV too narrow. We have tested no fluoride, whose gap may be several eV too narrow.", "r²SCAN+U can choose the wrong magnetic order, or give one to a crystal that really has none."], "caution": "The crystal's structure or ground state is in some doubt; see the notes after the results.", "structure": {"cell": {"a": 4.785, "c": 8.95}, "sites": [["Ni", "2c", "1/3", "2/3", 0.25], ["Ge", "2b", 0, 0, 0], ["F", "12i", 0.011, 0.313, 0.1166]], "relaxed_in": "r²SCAN+U (U = 2.4 eV on Ni)", "starting_structure": "a calculated one from the Alexandria database"}, "values": {"sites": {"Ni": {"Vzz_1e21_V_per_m2": 0.126, "asymmetry": 0.0, "isotope": "61Ni", "quadrupole_coupling_size_MHz": 0.495, "highest_NQR_line_MHz": 0.247}, "Ge": {"Vzz_1e21_V_per_m2": -0.57, "asymmetry": 0.0, "Vzz_axis": "along c", "isotope": "73Ge", "quadrupole_coupling_size_MHz": 2.71, "highest_NQR_line_MHz": 0.452}, "F": {"Vzz_1e21_V_per_m2": 16.3, "asymmetry": 0.23}}}, "ground_state": {"method": "r²SCAN+U", "program": "our DFT code", "energy_above_hull_meV_per_atom": 15, "magnetic_order": "antiferromagnetic"}, "notes_on_the_results": {"notes": ["By Löwdin's projections, Ge's p orbital along the axis of Vzz holds 0.46 electrons, and the two across it 0.45 each on average. These counts move charge from anions to cations, so they compare only between sites with like neighbours, and to about 0.03 electron. In our tests an imbalance of under 0.2 electron followed the gradient poorly.", "The remaining notes are on the crystal's structure and ground state.", "The crystal lies 15 meV per atom above another structure of this formula, one built by analogy with a form of NiSnF₆, in space group R-3."]}, "run_times": {"this_property": ["Our DFT code, r²SCAN+U single point with electric field gradients (16 atoms, 320 k-points, spin-polarised): 22 s on 16 vCPUs (AMD EPYC).", "Our DFT code, r²SCAN+U single point (16 atoms, 320 k-points, spin-polarised): 31 s on 16 vCPUs (AMD EPYC).", "Together these used 14 vCPU-minutes."]}}